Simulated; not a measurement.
{"formula": "GaSe2", "space_group": "P-1", "property": "one free layer's structure and bands, and the energy to peel it off the crystal", "method": {"name": "r²SCAN+rVV10, with HSE06 for the gap that is marked so", "program": "dft", "known_error": "In our tests its exfoliation energies lay within the wide scatter of measurements for three crystals and 35% under the one measurement for a fourth, the gaps of 11 monolayers were on average a fifth narrower than tunnelling spectra give on a substrate (which itself narrows them), and the ionisation energies of three dichalcogenides were within 0.15 eV of the usual values on a substrate, so that with the narrow gaps their affinities came out 0.4 to 0.6 eV too large, while wide-gap BN's ionisation energy was 1.5 eV too small. Those tests were all without HSE06."}, "notes": ["The layer's values leave out spin–orbit coupling.", "The shortest contact between the crystal's layers is Se–Se.", "The layer was relaxed with about 14 Å of vacuum between its images, keeping its symmetry, and wasn't tested for distortions or unstable vibrations. Its cell is converged to about 0.3% by its stress, with any steps made between relaxations in fixed cells.", "The space group and the ground state are the bulk crystal's, as are the sizes of the errors in the later notes, though their warnings about the method hold for the layer too."], "caution": "Some of these results are doubtful; see the notes after them.", "structure": {"free_layer": {"layer_group_in_its_standard_setting": "p-1", "cell": {"a": 3.82, "b": 7.716, "gamma": 93.91}, "columns": ["element", "x", "y", "height_Å"], "atoms": [["Ga", 0.2794, 0.1659, -0.05], ["Ga", 0.7206, 0.8341, 0.05], ["Se", 0.7702, 0.0862, -1.489], ["Se", 0.6183, 0.5656, -0.991], ["Se", 0.3817, 0.4344, 0.991], ["Se", 0.2298, 0.9138, 1.489]], "relaxed_in": "r²SCAN+rVV10"}, "bulk_crystal": {"cell": {"a": 3.851, "b": 5.271, "c": 7.83, "alpha": 100.43, "beta": 96.9, "gamma": 96.34}, "sites": [["Ga", "2i", 0.2134, 0.5027, 0.3329], ["Se", "2i", 0.1622, 0.6969, 0.0879], ["Se", "2i", 0.3184, 0.779, 0.6308]], "relaxed_in": "r²SCAN+rVV10", "starting_structure": "a calculated one from the Alexandria database"}}, "values": {"exfoliation_energy_meV_per_Å2": 17.3, "exfoliation_energy_meV_per_atom": 87, "layer_band_gap_eV": 1.1, "layer_gap_is_direct": true, "layer_valence_top_at": "Γ", "layer_conduction_bottom_at": "Γ", "layer_band_gap_hse06_eV": 1.72, "layer_ionisation_energy_eV": 4.92, "layer_electron_affinity_eV": 3.82, "layer_magnetic_order": "none", "layer_thickness_between_outermost_nuclei_Å": 2.98, "layer_strain_when_freed_percent": {"least": -3.5, "greatest": 1.8}, "layer_spacing_in_the_crystal_Å": 5.14, "shortest_contact_between_layers_Å": 3.46}, "ground_state": {"method": "r²SCAN+rVV10", "program": "dft", "energy_above_hull_meV_per_atom": 89, "magnetic_order": "none"}, "notes_on_the_results": {"notes": ["Where the edges lie is less sure than the gap, since other valleys may come close.", "In HSE06, by the DFT code, at the same positions and without spin–orbit coupling, the layer's gap is 1.72 eV, direct or nearly so. The crystal's gap in HSE06 is 1.34 eV.", "The remaining notes are on the crystal's structure and ground state.", "At its size, the gap in r²SCAN+rVV10 is typically 20 to 40% too narrow, by our tests, and can be under half the real one."]}, "run_times": {"this_property": ["r²SCAN+rVV10 single point, 7 runs (6 atoms, 256 k-points): 5 to 8 s each on 16 vCPUs (AMD EPYC), summing to 43 s.", "r²SCAN+rVV10 single point, 2 runs (6 atoms, cell with vacuum): 9 s (18 k-points) and 12 s (32 k-points) on 4 vCPUs (AMD EPYC).", "r²SCAN+rVV10 relaxation in a fixed cell, 6 runs (6 atoms, 32 k-points, cell with vacuum): from 6 s (5 steps) to 11 s (6 steps) on 16 vCPUs, summing to 47 s.", "r²SCAN+rVV10 single point with band energies, 2 runs (6 atoms, 18 k-points, cell with vacuum): 9 s (bands at 79 k-points) and 9 s (bands at 43 k-points) on 16 vCPUs (AMD EPYC).", "HSE06 single point with band energies (6 atoms, 32 k-points, bands at 3 k-points, cell with vacuum): 17 s on 32 vCPUs (AMD EPYC).", "HSE06 single point with band energies (6 atoms, 105 k-points, bands at 6 k-points): 24 s on 16 vCPUs (Intel Xeon).", "Together these used 46 vCPU-minutes."]}}